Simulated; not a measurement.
{"material": "amorphous Zr₅₉B₂₃Al₁₈", "family": "amorphous metals", "design": {"base": "Zr", "second": "Al", "second_percent": 18, "third": "B", "third_percent": 23, "fourth": null, "fourth_percent": 0}, "nominal_atomic_percent": {"Al": 18.0, "B": 23.0, "Zr": 59.0}, "method": "One cell of this glass, which learned potentials quenched from the melt and DFT then relaxed. One cell's values scatter about the glass's. So fast a quench leaves more disorder than a real glass has, and the composition may really crystallise or unmix. VASP then calculated the cells in r²SCAN at one k-point, without spin. A cell counts as relaxed if no force is over 0.15 eV/Å. A learned potential proposes how the ions follow a strain, and directions in which it slides are pinned. That can leave one cell's modulus a fifth too high. The moduli are Voigt's averages, an upper bound. Neighbours are counted within the mean of their solid-angle shells (but within 0.4 Å of the sum of their covalent radii for a pair of B or P with B, Si, P or Ge), and their means are over the atoms. The mean bond length averages each kind of bond's median. The formation energy is from the elements' crystals and molecules, whose runs had their own cutoff and k-meshes, with no correction.", "check_against_measurements": {"summary": "Against measurements on amorphous metals, this method's mean error, and its root-mean-square error in a change, were: density 3% high and 9% (31 cases); Young's modulus 9% low and 17% (58 cases, and 2 with no value). Over amorphous materials of all sorts, they were 1% high and 2% for 50 bond lengths, and 1% high and 13% for 53 coordination numbers. No formation energy or thermal conductivity was compared. Magnetisations were compared almost only for alloys rich in Fe, Co and Ni. The spins start parallel, so a dilute alloy can keep a moment here and really be no ferromagnet, as Co₄₅Y₅₅ did, with 0.12 T.", "properties": {"density": {"bar": "missed, with an error in a change of 9%, against a bar of 5.5% and 80% for predicting no change", "least_change_taken_as_resolved": "10%"}, "Young's modulus": {"bar": "missed, with an error in a change of 17% (20% among films), against a bar of 11% and 81% for predicting no change", "least_change_taken_as_resolved": "22%"}}}, "caution": "Some of these results are doubtful; see the notes after them.", "atoms_in_the_cell": {"Al": 18, "B": 22, "Zr": 58}, "density_g_per_cm3": 5.603, "mean_coordination": 11.776, "mean_bond_length_angstrom": 2.949, "formation_energy_ev_per_atom": -0.293, "failures": ["It gave no elastic constants. The learned potential, which proposes the ions' moves, kept sliding into other minima."], "structure_from_the_learned_potential": {"cubic_cell_side_angstrom": 12.146, "positions_angstrom": {"Al": [[7.273, 7.177, 11.076], [10.368, 5.576, 3.575], [2.432, 1.473, 11.35], [11.084, 1.264, 4.459], [11.894, 8.141, 0.135], [11.47, 4.82, 7.698], [2.916, 8.805, 2.897], [0.141, 9.95, 9.855], [6.245, 11.047, 5.205], [0.402, 0.837, 9.489], [7.254, 3.769, 10.019], [2.641, 4.452, 3.4], [4.938, 8.584, 10.153], [11.154, 7.855, 4.66], [3.428, 6.574, 4.692], [5.276, 2.915, 8.561], [1.465, 1.331, 1.612], [2.34, 8.666, 8.817]], "B": [[5.255, 12.128, 3.66], [9.566, 4.001, 11.214], [8.659, 10.615, 9.094], [8.197, 10.719, 7.485], [8.074, 1.617, 6.372], [3.789, 2.053, 1.015], [6.872, 0.239, 0.639], [9.133, 10.354, 0.407], [7.625, 2.607, 4.987], [8.483, 11.87, 0.468], [7.588, 12.074, 6.579], [3.256, 10.481, 7.746], [10.788, 10.066, 0.466], [4.655, 10.065, 11.78], [3.565, 4.308, 8.917], [8.12, 0.757, 1.818], [2.811, 1.201, 5.933], [11.887, 7.068, 6.698], [9.45, 10.496, 3.471], [4.275, 3.576, 1.74], [7.516, 6.117, 7.889], [5.337, 6.428, 3.506]], "Zr": [[4.446, 3.638, 11.258], [1.278, 11.966, 3.896], [1.054, 11.224, 7.307], [5.708, 8.36, 1.03], [9.188, 5.824, 9.52], [0.736, 11.248, 0.066], [2.556, 8.748, 12.125], [3.562, 11.135, 5.359], [9.548, 5.726, 0.745], [7.385, 3.923, 7.053], [0.568, 5.341, 5.251], [10.44, 12.094, 1.859], [5.672, 4.094, 3.956], [12.046, 3.383, 2.883], [10.503, 9.223, 7.591], [11.776, 5.381, 11.345], [2.757, 6.152, 10.548], [2.351, 6.049, 7.532], [3.258, 1.065, 8.295], [8.375, 9.343, 5.323], [6.721, 4.775, 0.72], [0.687, 2.228, 6.547], [3.125, 10.97, 10.182], [8.777, 3.169, 2.682], [5.597, 1.451, 5.905], [3.543, 3.707, 6.31], [5.431, 8.727, 4.047], [11.19, 10.687, 5.023], [3.912, 11.488, 1.538], [6.001, 1.775, 2.142], [8.283, 2.021, 11.928], [1.324, 3.651, 9.494], [5.465, 5.834, 9.021], [0.258, 9.601, 2.522], [7.26, 10.669, 2.321], [5.684, 10.992, 8.056], [7.648, 6.52, 3.275], [7.033, 10.548, 11.133], [9.648, 8.578, 2.118], [1.962, 3.973, 0.702], [9.392, 6.442, 6.403], [7.501, 8.436, 8.401], [5.271, 0.854, 11.093], [10.091, 2.741, 9.222], [0.834, 6.601, 2.376], [8.393, 0.453, 4.271], [9.663, 8.741, 10.731], [9.888, 3.352, 5.646], [6.112, 6.439, 5.959], [7.556, 0.968, 8.8], [10.071, 0.219, 7.244], [4.001, 6.131, 1.546], [3.369, 1.815, 3.627], [12.104, 7.191, 9.108], [10.07, 11.828, 10.672], [11.514, 2.355, 11.958], [1.535, 8.587, 5.765], [4.481, 8.475, 7.043]]}}, "structure_relaxed_by_dft": {"cubic_cell_side_angstrom": 12.125, "positions_angstrom": {"Al": [[7.177, 7.066, 11.108], [10.375, 5.478, 3.494], [2.493, 1.434, 11.346], [11.501, 1.051, 4.477], [11.863, 8.105, 12.088], [11.55, 4.765, 7.624], [2.7, 8.652, 2.814], [0.008, 9.878, 9.934], [6.222, 11.071, 5.166], [0.394, 0.835, 9.473], [7.281, 3.742, 10.068], [2.57, 4.476, 3.279], [4.94, 8.519, 10.18], [11.08, 7.727, 4.579], [3.385, 6.546, 4.571], [5.321, 2.997, 8.532], [1.469, 1.268, 1.613], [2.27, 8.705, 8.874]], "B": [[4.971, 0.002, 3.758], [9.631, 3.993, 11.035], [8.499, 10.613, 9.116], [8.18, 10.711, 7.466], [8.093, 1.619, 6.343], [3.83, 2.06, 1.057], [6.822, 0.294, 0.78], [9.088, 10.395, 0.387], [7.646, 2.564, 4.891], [8.43, 11.893, 0.545], [7.597, 12.063, 6.55], [3.276, 10.566, 7.926], [10.733, 10.034, 0.351], [4.721, 9.931, 11.851], [3.586, 4.415, 8.9], [8.138, 0.795, 1.905], [3.148, 1.626, 6.111], [11.905, 6.945, 6.662], [9.505, 10.339, 3.475], [4.249, 3.588, 1.795], [7.518, 6.235, 7.654], [5.428, 6.573, 3.138]], "Zr": [[4.33, 3.725, 11.17], [1.507, 11.371, 3.504], [0.99, 11.013, 7.465], [5.858, 8.262, 1.161], [9.105, 5.858, 9.439], [0.723, 11.253, 0.06], [2.554, 8.786, 12.098], [3.45, 11.412, 5.644], [9.286, 5.593, 0.71], [7.404, 3.995, 6.914], [0.613, 5.273, 5.169], [10.446, 12.022, 1.847], [5.532, 4.248, 3.94], [11.985, 3.28, 2.82], [10.379, 9.213, 7.634], [11.708, 5.258, 11.348], [2.657, 6.211, 10.448], [2.339, 6.123, 7.495], [3.315, 1.097, 8.397], [8.283, 9.243, 5.292], [6.515, 4.77, 0.952], [0.857, 2.112, 6.598], [3.238, 10.952, 10.296], [8.73, 3.202, 2.79], [5.637, 1.52, 5.894], [3.668, 3.945, 6.353], [5.162, 8.826, 3.999], [11.246, 10.527, 5.075], [4.114, 11.548, 1.44], [6.015, 1.769, 2.361], [8.365, 2.087, 12.035], [1.391, 3.636, 9.514], [5.51, 5.86, 8.92], [0.04, 9.424, 2.455], [7.301, 10.676, 2.409], [5.706, 11.031, 8.052], [7.771, 6.554, 3.458], [6.949, 10.647, 11.178], [9.566, 8.494, 1.987], [1.941, 3.867, 0.635], [9.47, 6.392, 6.398], [7.417, 8.446, 8.461], [5.423, 1.111, 11.118], [10.093, 2.742, 9.101], [0.712, 6.509, 2.243], [8.623, 0.412, 4.326], [9.506, 8.703, 10.71], [10.014, 3.141, 5.617], [5.993, 6.537, 5.877], [7.56, 0.973, 8.762], [10.082, 0.193, 7.198], [3.847, 6.133, 1.39], [3.215, 1.855, 3.709], [12.036, 7.182, 9.091], [10.014, 11.815, 10.645], [11.513, 2.311, 11.922], [1.485, 8.523, 5.622], [4.392, 8.57, 7.063]]}}, "notes_on_the_results": {"known_limit": "This method's moduli of metallic glasses are probably too high for r²SCAN, because DFT's stresses are taken along the ions' moves that a learned potential proposes. "}, "run_times": ["melt and quench on the learned potential PET-MAD-S 1.6 (with VASP's single points, to correct its pressure), 6 runs (98 to 102 atoms): 6,548 to 7,719 s each on 4 vCPUs (AMD EPYC).", "r²SCAN relaxation in VASP, 6 runs (98 to 102 atoms): 1,360 to 2,999 s each on 16 vCPUs (AMD EPYC, Intel Xeon).", "r²SCAN elastic constants in VASP, with no result: 542 s on 16 vCPUs (Intel Xeon).", "r²SCAN elastic constants in VASP, 5 runs (98 to 102 atoms): 1,766 to 3,200 s each on 16 vCPUs (AMD EPYC, Intel Xeon)."]}